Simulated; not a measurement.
{"formula": "La6Co2Cu", "space_group": "Immm", "property": "magnetic ground state among collinear orders", "method": {"name": "r²SCAN", "program": "dft", "known_error": "On metals of V to Ni other than oxides and halides in our tests, it told rightly whether a magnet has a net moment or is an antiferromagnet in 82 of 96, made strong magnets' net moments 14% too large on average, and gave moments to 13 of 22 that have no magnetic order. Its competing phases and elements may have used any of our builds. Put on one zero, their energies agreed within 0.13 meV per atom in nine of ten, but about one magnetic run in fifty ended in another state."}, "notes": ["r²SCAN puts the magnetic metals Cr, Fe and Co too low in energy beside many of their compounds, so one that has been made can seem unstable, most of all where that element is among its competing phases."], "structure": {"cell": {"a": 9.307, "b": 10.183, "c": 10.425}, "sites": [["La", "8l", 0, 0.3006, 0.2067], ["La", "8m", 0.1945, 0, 0.1649], ["La", "8n", 0.3078, 0.3288, 0], ["Co", "4g", 0, 0.1735, 0], ["Co", "4i", 0, 0, 0.3572], ["Cu", "2b", 0, 0.5, 0.5], ["Cu", "2d", 0.5, 0, 0.5]], "relaxed_in": "r²SCAN", "starting_structure": "a calculated one from the Alexandria database"}, "values": {"magnetic_order": "none", "kind_of_order_is_decided_in_this_method": true, "net_moment_μB_per_formula_unit": 0.0}, "ground_state": {"method": "r²SCAN", "program": "dft", "energy_above_hull_meV_per_atom": 52}, "notes_on_the_results": {"notes": ["No lower state came from starting with parallel or opposed spins."]}}